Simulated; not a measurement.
{"formula": "Zr2Pt2InSb", "space_group": "I-42d", "property": "effective masses", "method": {"name": "r²SCAN without spin–orbit coupling or phonons, as the bare bands' conductivity masses, averaged over each edge's carriers at 300 K", "program": "The DFT code and BoltzTraP2 26.3.1", "known_error": "In our tests against HSE06 with spin–orbit coupling, r²SCAN's mean masses were 8% off for the electrons of 12 semiconductors and 13% off for the holes of nine, which were mostly too light."}, "notes": ["A carrier's mass is the harmonic mean over directions.", "The distance to the next band is the least at one k-point, among the states within 0.1 eV of the edge.", "Spin–orbit coupling on its heavy atoms can change the masses markedly.", "Spin–orbit coupling splits a degenerate valence top, and can make the holes' density-of-states mass lighter.", "The remaining notes are on the crystal's structure and ground state.", "In an intermetallic compound, boride, carbide or silicide of a transition metal, the gap in r²SCAN can be too wide as well as too narrow.", "With spin–orbit coupling a gap in r²SCAN is usually too narrow, so it needn't be nearer the real one than the gap without."], "values": {"electron_mass_mₑ": 0.95, "electron_masses_by_direction_mₑ": {"in the ab plane": 1.0, "along c": 0.82}, "electron_density_of_states_mass_mₑ": 2.2, "effective_density_of_conduction_states_at_300_K_per_cm3": 8.3e+19, "conduction_bottom_at": "Γ", "distance_to_the_next_conduction_band_eV": 0.0, "hole_mass_mₑ": 1.1, "hole_masses_by_direction_mₑ": {"in the ab plane": 1.0, "along c": 1.3}, "hole_density_of_states_mass_mₑ": 3.0, "effective_density_of_valence_states_at_300_K_per_cm3": 1.3e+20, "valence_top_at": "Γ", "distance_to_the_next_valence_band_eV": 0.0}, "structure": {"cell": {"a": 6.374, "c": 12.792}, "sites": [["Zr", "8c", 0, 0, 0.2454], ["Pt", "8d", 0.2548, 0.25, 0.125], ["In", "4a", 0, 0, 0], ["Sb", "4b", 0, 0, 0.5]], "relaxed_in": "r²SCAN", "starting_structure": "a calculated one from the Open Quantum Materials Database"}, "ground_state": {"method": "r²SCAN", "program": "dft", "energy_above_hull_meV_per_atom": 0, "magnetic_order": "none"}, "notes_on_the_results": {"notes": ["Two bands meet at the valence top."]}, "run_times": {"this_property": ["r²SCAN single point with band energies, 2 runs (12 atoms, 32 k-points): 9 s (bands at 1 k-point) and 18 s (bands at 27 k-points) on 4 vCPUs (AMD EPYC).", "r²SCAN single point with band energies, 5 runs (12 atoms, 32 k-points): from 18 s (bands at 150 k-points) to 54 s (bands at 320 k-points) on 16 vCPUs (AMD EPYC), summing to 2.9 min.", "BoltzTraP2, band interpolation and Boltzmann transport (12 atoms, 9 bands, 655 irreducible k-points): 18 s on 4 vCPUs (AMD EPYC).", "Together these used 49 vCPU-minutes."]}}